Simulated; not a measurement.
{"series": "Rh(EtCp)(chd)* + O* → Rh(cyclo[CH2CHCHCHCHCH])(EtCp)* + OH* (EtCp is ethylcyclopentadienyl, C7H9) (chd is 1,3-cyclohexadiene, C6H8) on Rh(111)", "what_changes": "the layer that covers the face", "about": "These values are gathered from the members' own records, and the series may have further members that aren't given here. A pair of members is compared in the methods that have both. The methods disagree on it if two put it in opposite orders, each by more than any stated margin, and it's otherwise too close to tell if one is within that margin. Signs are counted likewise. A percentage is null where the mean size is within the margin. Agreement between methods doesn't show that they're right.", "quantities": [{"quantity": "the top above the reactants, in eV", "methods_and_checks": ["Plane-wave PAW DFT. rev-vdW-DF2 made the structures and vibrations, from starts that learned potentials proposed, and r²SCAN+rVV10, optB88-vdW and RPBE are single points on those structures. optB88-vdW is close kin to rev-vdW-DF2, so their agreement shows little. RPBE has no dispersion, so it binds large fragments too weakly, to the slab and to each other. A star marks what is adsorbed. Energies are electronic, with no zero-point energy unless they say so. PET-MAD ran with D3 dispersion. A covered cell keeps its whole layer, and no barrier to getting through that is counted. Against 15 barriers of small molecules on Ru, Rh, Ir and NiAl, derived from measurements (three are those of functionals that match molecular beams, one of them RPBE), the mean absolute error was 0.41 eV (46% of the mean size) in rev-vdW-DF2, 0.50 (55%) in r²SCAN+rVV10, 0.35 (39%) in optB88-vdW and 0.16 (18%) in RPBE. On average rev-vdW-DF2 put the 7 from the gas 0.56 eV (77%) too low, the 5 splittings on the surface 0.29 eV (31%) too low and the 3 recombinations 0.28 eV (22%) too high. In rev-vdW-DF2, 29 differences between them of over 0.2 eV (0.87 on average) were 58% off, and 86% had the right sign. So rev-vdW-DF2 missed our pass mark (0.2 eV and 25%, with differences under 50% off and 85% right in sign). RPBE met it. Trends between faces are barely tested. No measured case had a halogen, a precursor or a large ligand, or was on Mo or a silicide. That check is of clean faces. Among spectators only two values were checked, water's binding among O on Ru and CO's barrier to burning among O on Rh (with 0.44 of a layer, against the measured 0.5), and the mean absolute error was 0.18 eV (20% of the mean size) in rev-vdW-DF2, 0.33 (37%) in r²SCAN+rVV10, 0.18 (21%) in optB88-vdW and 0.27 (30%) in RPBE. These are too few for a pass."], "members": [{"member": "none", "rev-vdW-DF2": 1.18, "r²SCAN+rVV10": 1.25, "optB88-vdW": 1.2, "RPBE": 1.51}, {"member": "O*, 12 in the cell, or 7.6 a nm²", "note": "Its own record lists doubts. ", "rev-vdW-DF2": 0.63, "r²SCAN+rVV10": 0.66, "optB88-vdW": 0.68, "RPBE": 0.78}], "agreement": {"margin": 0.05, "all methods but RPBE": {"on_each_member's_sign": {"agree": 2, "disagree": 0}, "on_each_pair's_order": {"agree": 1, "disagree": 0}}, "all methods": {"on_each_member's_sign": {"agree": 2, "disagree": 0}, "on_each_pair's_order": {"agree": 1, "disagree": 0}}, "r²SCAN+rVV10 against rev-vdW-DF2": {"on_each_member's_sign": {"agree": 2, "disagree": 0}, "on_each_pair's_order": {"agree": 1, "disagree": 0}, "mean_difference": 0.05, "mean_absolute_difference_as_percent_of_the_mean_size": 5.5, "mean_absolute_difference_in_changes_between_members_as_percent_of_their_mean_size": 7.3}, "optB88-vdW against rev-vdW-DF2": {"on_each_member's_sign": {"agree": 2, "disagree": 0}, "on_each_pair's_order": {"agree": 1, "disagree": 0}, "mean_difference": 0.035, "mean_absolute_difference_as_percent_of_the_mean_size": 3.9, "mean_absolute_difference_in_changes_between_members_as_percent_of_their_mean_size": 5.5}, "RPBE against rev-vdW-DF2": {"on_each_member's_sign": {"agree": 2, "disagree": 0}, "on_each_pair's_order": {"agree": 1, "disagree": 0}, "mean_difference": 0.24, "mean_absolute_difference_as_percent_of_the_mean_size": 26.5, "mean_absolute_difference_in_changes_between_members_as_percent_of_their_mean_size": 32.7}}}]}